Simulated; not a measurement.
{"formula": "GaAlTe2", "space_group": "P-6m2", "property": "band gap under pressure", "method": {"name": "r²SCAN+rVV10, from cells of slightly less and more volume with the shape and atoms relaxed, at 0 K", "program": "dft", "known_error": "In our tests of r²SCAN on nine mostly stiff crystals without moments, the gap's dE/d ln V was on average 1.0 eV from the measured one and its dE/dP 7 meV per GPa, though a soft crystal's error per GPa can be many times that."}, "notes": ["Its molecules, chains or layers are only weakly bound to one another, so the modulus, and any slope per GPa, is rough.", "The slopes leave out spin–orbit coupling, which can change them.", "The remaining notes are on the crystal's structure and ground state.", "Without spin–orbit coupling, a narrow gap in r²SCAN+rVV10 of a compound of Sb, Te, Hg or Tl can be too wide as well as too narrow."], "caution": "Some of these results are doubtful; see the notes after them.", "structure": {"cell": {"a": 4.076, "c": 17.142}, "sites": [["Ga", "2g", 0, 0, 0.0708], ["Al", "2h", "1/3", "2/3", 0.4253], ["Te", "2g", 0, 0, 0.3513], ["Te", "2i", "2/3", "1/3", 0.144]], "relaxed_in": "r²SCAN+rVV10", "starting_structure": "a calculated one, made by putting other elements into a structure from the Materials Project or the Crystallography Open Database and relaxing it with the learned potential PET-OMat"}, "values": {"gap_slope_with_pressure_meV_per_GPa": -228, "gap_slope_with_log_volume_eV": 4.99, "least_direct_gap_slope_with_log_volume_eV": 0.64, "hydrostatic_bulk_modulus_GPa": 21.9}, "ground_state": {"method": "r²SCAN+rVV10", "program": "dft", "energy_above_hull_meV_per_atom": 14, "band_gap_eV": 0.81, "band_gap_with_spin_orbit_eV": 0.73, "magnetic_order": "none"}, "notes_on_the_results": {"notes": ["With 2% less and more volume (steps of 0.02 in ln V), and the shape and atoms relaxed, the pressure changes by +0.49 and −0.38 GPa, which is a bulk modulus of 21.9 GPa. Each 1% of volume changes a by 0.15% and c by 0.70%.", "The r²SCAN+rVV10 gap changes by −103 meV when squeezed and by +97 meV when stretched, so dE/d ln V is 4.99 eV and dE/dP is −228.1 meV per GPa.", "The least direct gap changes by −14 meV when squeezed and by +11 meV when stretched, so its dE/d ln V is 0.64 eV and its dE/dP is −29.1 meV per GPa.", "A slope of under 1 eV in the volume is within the method's error, so even its sign is unsure.", "The remaining notes are on the crystal's structure and ground state.", "The crystal lies 14 meV per atom above another structure of this formula, one from our own calculations in space group Cm."]}, "run_times": {"this_property": ["r²SCAN+rVV10 relaxation in a fixed cell, 5 runs (8 atoms, 243 k-points): from 8 s (1 step) to 16 s (4 steps) on 16 vCPUs (AMD EPYC), summing to 67 s.", "r²SCAN+rVV10 single point with band energies, 3 runs (8 atoms, 128 k-points, bands at 27 k-points): 12 to 26 s each on 4 vCPUs (AMD EPYC), summing to 51 s.", "Together these used 21 vCPU-minutes."]}}